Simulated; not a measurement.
{"formula": "BaSrMgS3", "space_group": "Pnma", "property": "phonon spectrum", "method": {"name": "harmonic phonons by finite displacements in r²SCAN+rVV10", "program": "The DFT code for the forces and phonopy 4.13 for the interpolation, with our own scripts for the force constants and sums", "known_error": "In our tests of r²SCAN on insulators without moments, the highest optical frequency at Γ, without any longitudinal shift, was typically 1.3% from the measured one (91 crystals) and the entropy at 298 K 1.2% (62), with nine in ten within about 6 and 4%, but one soft polar mode was 30% too low."}, "notes": ["The force constants are from frozen waves at 8 distinct wavevectors, on a superlattice that is at least 8 Å across.", "The LO–TO splitting is from Born charges and ε∞ found by perturbation theory with r²SCAN.", "The optical frequencies at Γ are without the shift of the longitudinal modes.", "On a superlattice under 10 Å across the displacements may be off by 5% or more, since it has few of the long waves on which they rest.", "The sums over the modes are given whether or not the crystal survives to each temperature, and leave out anharmonicity and thermal expansion.", "An instability between the calculated wavevectors could be missed, as could a weak one to a uniform strain.", "The Debye temperature is that of a Debye spectrum with the same mean frequency, and can lie far from the usual one, which rests on the sound waves.", "The dispersion's lines are in the reciprocal axes of the conventional cell, and run from Γ up to the wave that doubles the primitive cell. A point with * is interpolated, which is least sure for the lowest branches, and can make a real mode imaginary. At ζ = 0 the longitudinal modes have their shift for that direction. On a superlattice under 10 Å across, a low mode with * can be off by half or more, as one was in our test of HfVGe.", "Wavevectors q are in the reciprocal axes of the conventional cell.", "The remaining notes are on the crystal's structure and ground state.", "The gap in r²SCAN+rVV10 is typically 20 to 30% too narrow, by our tests."], "structure": {"cell": {"a": 8.731, "b": 4.16, "c": 17.116}, "sites": [["Ba", "4c", 0.2297, 0.25, 0.0439], ["Sr", "4c", 0.0802, 0.25, 0.7814], ["Mg", "4c", 0.1229, 0.25, 0.367], ["S", "4c", 0.0122, 0.25, 0.6005], ["S", "4c", 0.179, 0.25, 0.2287], ["S", "4c", 0.3771, 0.25, 0.4205]], "relaxed_in": "r²SCAN+rVV10", "starting_structure": "a calculated one from the Open Quantum Materials Database"}, "values": {"has_imaginary_modes": false, "highest_frequency_cm-1": 404, "optical_frequencies_at_gamma_cm-1": [43, 45, 53, 55, 66, 66, 71, 78, 80, 81, 82, 88, 89, 92, 96, 96, 97, 106, 112, 124, 131, 131, 132, 133, 137, 142, 143, 143, 151, 151, 152, 154, 155, 155, 157, 157, 157, 166, 169, 173, 174, 175, 176, 182, 188, 190, 192, 212, 212, 215, 239, 244, 247, 281, 281, 282, 289, 338, 338, 341, 341, 350, 350, 357, 367, 369, 377, 380, 395], "highest_longitudinal_frequency_at_gamma_cm-1": 404, "frequencies_at_zone_boundary_cm-1": {"q = (0, 0, 1/2)": [25, 25, 27, 27, 46, 46, 65, 65, 66, 66, 68, 68, 82, 82, 90, 90, 96, 96, 102, 102, 111, 111, 130, 130, 133, 133, 136, 136, 142, 142, 145, 145, 153, 153, 153, 153, 156, 156, 157, 157, 171, 171, 176, 176, 184, 184, 188, 188, 190, 190, 213, 213, 233, 233, 252, 252, 280, 280, 287, 287, 338, 338, 341, 341, 350, 350, 366, 366, 378, 378, 395, 395], "q = (1/2, 0, 0)": [45, 45, 50, 50, 60, 60, 67, 67, 71, 71, 76, 76, 81, 81, 86, 86, 90, 90, 105, 105, 110, 110, 118, 118, 126, 126, 135, 135, 138, 138, 143, 143, 154, 154, 155, 155, 157, 157, 160, 160, 173, 173, 174, 174, 175, 175, 180, 180, 200, 200, 214, 214, 237, 237, 242, 242, 282, 282, 288, 288, 338, 338, 341, 341, 349, 349, 352, 352, 392, 392, 399, 399], "q = (1/2, 0, 1/2)": [45, 45, 50, 50, 59, 59, 62, 62, 77, 77, 80, 80, 81, 81, 81, 81, 96, 96, 96, 96, 109, 109, 119, 119, 129, 129, 136, 136, 138, 138, 141, 141, 155, 155, 157, 157, 157, 157, 158, 158, 173, 173, 174, 174, 175, 175, 178, 178, 199, 199, 215, 215, 239, 239, 240, 240, 283, 283, 287, 287, 338, 338, 341, 341, 350, 350, 350, 350, 393, 393, 399, 399], "q = (0, 1/2, 1/2)": [71, 71, 75, 75, 81, 81, 82, 82, 86, 86, 89, 89, 90, 90, 98, 98, 104, 104, 108, 108, 111, 111, 135, 135, 139, 139, 145, 145, 157, 157, 164, 164, 166, 166, 167, 167, 171, 171, 173, 173, 190, 190, 195, 195, 199, 199, 201, 201, 210, 210, 223, 223, 226, 226, 235, 235, 301, 301, 304, 304, 326, 326, 327, 327, 345, 345, 349, 349, 362, 362, 363, 363], "q = (1/2, 1/2, 0)": [72, 72, 72, 72, 81, 81, 81, 81, 88, 88, 88, 88, 96, 96, 96, 96, 104, 104, 104, 104, 125, 125, 125, 125, 140, 140, 140, 140, 159, 159, 159, 159, 170, 170, 170, 170, 173, 173, 173, 173, 191, 191, 191, 191, 198, 198, 198, 198, 220, 220, 220, 220, 228, 228, 228, 228, 304, 304, 304, 304, 327, 327, 327, 327, 347, 347, 347, 347, 361, 361, 361, 361], "q = (1/2, 1/2, 1/2)": [72, 72, 72, 72, 81, 81, 81, 81, 88, 88, 88, 88, 96, 96, 96, 96, 104, 104, 104, 104, 125, 125, 125, 125, 139, 139, 139, 139, 159, 159, 159, 159, 169, 169, 169, 169, 174, 174, 174, 174, 191, 191, 191, 191, 197, 197, 197, 197, 220, 220, 220, 220, 228, 228, 228, 228, 304, 304, 304, 304, 327, 327, 327, 327, 347, 347, 347, 347, 361, 361, 361, 361], "q = (0, 1/2, 0)": [73, 73, 75, 75, 80, 80, 82, 82, 85, 85, 90, 90, 90, 90, 98, 98, 105, 105, 108, 108, 112, 112, 134, 134, 141, 141, 144, 144, 157, 157, 164, 164, 164, 164, 167, 167, 172, 172, 172, 172, 190, 190, 195, 195, 198, 198, 201, 201, 211, 211, 222, 222, 227, 227, 235, 235, 301, 301, 304, 304, 326, 326, 327, 327, 345, 345, 349, 349, 362, 362, 363, 363]}, "dispersion_cm-1": {"(ζ, 0, 0)": {"ζ = 0": [0, 0, 0, 43, 45, 53, 55, 66, 66, 71, 78, 80, 81, 83, 88, 90, 92, 96, 96, 97, 106, 112, 124, 131, 131, 132, 133, 139, 142, 143, 143, 151, 152, 154, 155, 155, 157, 157, 157, 166, 169, 169, 173, 174, 176, 181, 182, 188, 192, 212, 212, 215, 221, 239, 244, 249, 281, 281, 282, 292, 338, 338, 341, 341, 350, 350, 357, 369, 377, 380, 395, 404], "ζ = 1/4*": [26, 27, 44, 46, 56, 56, 60, 63, 64, 71, 74, 79, 80, 84, 87, 90, 91, 94, 98, 102, 112, 113, 119, 121, 129, 132, 133, 135, 139, 141, 142, 149, 153, 154, 156, 156, 156, 156, 158, 168, 169, 171, 173, 174, 175, 178, 178, 185, 195, 206, 214, 217, 226, 239, 244, 246, 281, 283, 283, 291, 338, 338, 341, 341, 347, 350, 354, 358, 385, 387, 398, 402], "ζ = 1/2": [45, 45, 50, 50, 60, 60, 67, 67, 71, 71, 76, 76, 81, 81, 86, 86, 90, 90, 105, 105, 110, 110, 118, 118, 126, 126, 135, 135, 138, 138, 143, 143, 154, 154, 155, 155, 157, 157, 160, 160, 173, 173, 174, 174, 175, 175, 180, 180, 200, 200, 214, 214, 237, 237, 242, 242, 282, 282, 288, 288, 338, 338, 341, 341, 349, 349, 352, 352, 392, 392, 399, 399]}, "(0, ζ, 0)": {"ζ = 0": [0, 0, 0, 43, 45, 53, 55, 66, 66, 71, 78, 80, 81, 82, 88, 89, 92, 96, 96, 97, 106, 112, 124, 131, 131, 132, 133, 137, 143, 143, 149, 151, 152, 152, 154, 155, 155, 157, 157, 157, 166, 169, 174, 175, 176, 182, 188, 190, 192, 212, 212, 215, 221, 239, 244, 247, 281, 281, 282, 289, 338, 341, 341, 350, 350, 357, 367, 369, 377, 380, 384, 395], "ζ = 1/4*": [51, 57, 63, 63, 66, 76, 78, 81, 82, 83, 86, 87, 91, 91, 95, 98, 101, 103, 103, 105, 106, 108, 108, 116, 129, 131, 142, 142, 151, 153, 154, 155, 159, 162, 163, 169, 169, 170, 171, 179, 182, 185, 186, 188, 192, 192, 194, 200, 206, 209, 210, 216, 229, 231, 234, 234, 274, 275, 277, 280, 336, 341, 346, 347, 352, 355, 361, 363, 364, 365, 374, 377], "ζ = 1/2": [73, 73, 75, 75, 80, 80, 82, 82, 85, 85, 90, 90, 90, 90, 98, 98, 105, 105, 108, 108, 112, 112, 134, 134, 141, 141, 144, 144, 157, 157, 164, 164, 164, 164, 167, 167, 172, 172, 172, 172, 190, 190, 195, 195, 198, 198, 201, 201, 211, 211, 222, 222, 227, 227, 235, 235, 301, 301, 304, 304, 326, 326, 327, 327, 345, 345, 349, 349, 362, 362, 363, 363]}, "(0, 0, ζ)": {"ζ = 0": [0, 0, 0, 43, 45, 53, 55, 66, 66, 71, 78, 80, 81, 82, 88, 89, 92, 96, 96, 97, 106, 115, 130, 131, 132, 133, 136, 137, 142, 143, 143, 151, 151, 152, 154, 155, 155, 157, 157, 157, 169, 173, 174, 175, 176, 182, 188, 190, 192, 195, 212, 215, 227, 239, 247, 255, 281, 281, 282, 289, 338, 338, 341, 341, 350, 350, 365, 367, 377, 380, 395, 395], "ζ = 1/4*": [13, 14, 23, 36, 38, 58, 60, 66, 66, 66, 69, 75, 81, 82, 89, 91, 96, 96, 98, 102, 105, 114, 130, 131, 132, 133, 135, 137, 142, 143, 144, 149, 152, 153, 154, 154, 155, 156, 157, 157, 170, 172, 175, 176, 178, 183, 188, 190, 191, 193, 212, 214, 229, 237, 249, 254, 280, 280, 284, 288, 338, 338, 341, 341, 350, 350, 366, 367, 377, 379, 395, 395], "ζ = 1/2": [25, 25, 27, 27, 46, 46, 65, 65, 66, 66, 68, 68, 82, 82, 90, 90, 96, 96, 102, 102, 111, 111, 130, 130, 133, 133, 136, 136, 142, 142, 145, 145, 153, 153, 153, 153, 156, 156, 157, 157, 171, 171, 176, 176, 184, 184, 188, 188, 190, 190, 213, 213, 233, 233, 252, 252, 280, 280, 287, 287, 338, 338, 341, 341, 350, 350, 366, 366, 378, 378, 395, 395]}}, "density_of_states": {"bin_width_cm-1": 25, "percent_of_modes": [0, 1, 8, 14, 9, 8, 16, 10, 6, 5, 0, 5, 1, 7, 7, 2, 0]}, "mean_frequency_cm-1": 184, "mean_frequency_by_element_cm-1": {"Ba": 92, "Sr": 109, "Mg": 280, "S": 207}, "debye_temperature_of_the_mean_frequency_K": 353, "widest_gap_cm-1": 19, "branch_groups": [{"branches": 56, "range_cm-1": [0, 255], "kinetic_energy_percent": {"S": 50, "Ba": 21, "Sr": 21}}, {"branches": 4, "range_cm-1": [274, 305], "kinetic_energy_percent": {"S": 85, "Mg": 13}}, {"branches": 12, "range_cm-1": [324, 404], "kinetic_energy_percent": {"Mg": 59, "S": 40}}], "zero_point_energy_meV_per_atom": 34.2, "vibrational_free_energy_meV_per_atom": {"50 K": 34, "100 K": 30, "200 K": 12, "298 K": -17, "600 K": -148, "1000 K": -380}, "vibrational_entropy_J_per_K_mol_atoms": {"50 K": 3.4, "100 K": 10.9, "200 K": 23.6, "298 K": 32.5, "600 K": 49.2, "1000 K": 61.8}, "isochoric_heat_capacity_J_per_K_mol_atoms": {"50 K": 7.0, "100 K": 14.9, "200 K": 21.1, "298 K": 23.0, "600 K": 24.4, "1000 K": 24.8}, "isochoric_specific_heat_at_298_K_J_per_g_K": 0.4, "mean_on_site_force_constant_N_per_m": {"Ba": 80, "Sr": 69, "Mg": 126, "S": 93}, "rms_displacement_along_one_axis_at_298_K_Å": {"Ba": 0.097, "Sr": 0.1, "Mg": 0.096, "S": 0.1}, "rms_displacement_along_one_axis_at_0_K_Å": {"Ba": 0.039, "Sr": 0.044, "Mg": 0.055, "S": 0.055}, "rms_displacement_by_axis_at_298_K_Å": {"Ba": {"a": 0.096, "b": 0.096, "c": 0.098}, "Sr": {"a": 0.1, "b": 0.093, "c": 0.105}, "Mg": {"a": 0.093, "b": 0.095, "c": 0.099}, "S": {"a": 0.097, "b": 0.1, "c": 0.101}}}, "ground_state": {"method": "r²SCAN+rVV10", "program": "dft", "energy_above_hull_meV_per_atom": 32, "magnetic_order": "none"}, "notes_on_the_results": {"notes": ["The zone's boundary is listed only where a wave doubles the cell. The softest mode there has 44% of its kinetic energy on Ba, 26% on S and 23% on Sr, and moves the atoms mostly along b."]}, "run_times": {"this_property": ["r²SCAN+rVV10 single point, 98 runs: from 13 s (24 atoms, 48 k-points) to 51 s (48 atoms, 24 k-points) on 16 vCPUs (AMD EPYC), summing to 53 min.", "r²SCAN DFPT permittivity and Born charges with their ground state (24 atoms, 30 k-points, further k-points of its own for the field's response): 30 s on 16 vCPUs (AMD EPYC).", "phonopy, phonon spectrum and thermal properties from given force constants (24 atoms): 3 s on 4 vCPUs (AMD EPYC).", "phonopy, phonon density of states from given force constants (24 atoms): 2 s on 4 vCPUs (AMD EPYC).", "phonopy, phonon dispersion from given force constants (24 atoms): 1 s on 4 vCPUs (AMD EPYC).", "Together these used 14 vCPU-hours."]}}